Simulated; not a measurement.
{"formula": "Ba2PdPt3Ge4", "space_group": "P-4m2", "property": "orbital make-up of the electronic states", "method": {"name": "r²SCAN, with Löwdin's projections of the states", "program": "our DFT code", "known_error": "In our tests on 61 crystals, our DFT code and VASP agreed within 0.05 eV on a centre and 1 point on a share nine times in ten, but another choice of orbitals often changes a share by 10 to 60% of itself, and typically moves a centre by 0.1 eV, or by 0.3 for an early metal's d and 0.7 for a metal's p."}, "notes": ["Our DFT code projects the states on free atoms' orbitals, made orthogonal by Löwdin's method, and our own script averages over energy, so counts and shares are approximate.", "A shell's centre is the mean energy of the middle 80% of its filled states, over all its element's atoms, and its marks are the means around their 10% and 90% points. Its count includes its share of the bonds, so a formally empty shell has one too.", "Energies are from the Fermi level, and states are counted down to −12 eV, or −17 for Ba 5p, Ge 4s and Ge 4p. A shell may have gaps between its marks, so its centre is a mean and needn't be a level. Weight in a distant band can pull a mark far out, and the centre too.", "Densities of states are of both spins, and are converged to about 5%, except beside narrow peaks and in dips. Those at the Fermi level are averaged over about 0.1 eV, so beside a steep edge they take in its tail.", "The rest of the states lies in shells that aren't named, such as most elements' outer s, or in no orbital, as between the atoms. Most metals' empty p shells aren't projected on, so their neighbours' counts and shares take in part of that weight.", "The empty d shell of Ba is projected on for the shares, and not for the counts.", "The d shell of Ba is wide enough to take in part of the neighbours' states, so its weight at the Fermi level can be too high.", "These states are calculated without spin–orbit coupling, which would split Ba 5p and Pt 5d."], "structure": {"cell": {"a": 4.535, "c": 10.163}, "sites": [["Ba", "2g", 0, 0.5, 0.2535], ["Pd", "1a", 0, 0, 0], ["Pt", "1b", 0.5, 0.5, 0], ["Pt", "2g", 0, 0.5, 0.6193], ["Ge", "1c", 0.5, 0.5, 0.5], ["Ge", "1d", 0, 0, 0.5], ["Ge", "2g", 0, 0.5, 0.8807]], "relaxed_in": "r²SCAN", "starting_structure": "a calculated one from the Alexandria database"}, "values": {"filled_shells": {"Ba 5p": {"electrons_per_atom": 6.0, "centre_eV": -13.14, "lower_mark_eV": -13.4, "upper_mark_eV": -11.3}, "Pd 4d": {"electrons_per_atom": 9.3, "centre_eV": -3.34, "lower_mark_eV": -4.8, "upper_mark_eV": -1.9}, "Pt 5d": {"electrons_per_atom": 9.0, "centre_eV": -3.5, "lower_mark_eV": -5.1, "upper_mark_eV": -1.8}, "Ge 4s": {"electrons_per_atom": 1.6, "centre_eV": -8.62, "lower_mark_eV": -10.5, "upper_mark_eV": -2.3}, "Ge 4p": {"electrons_per_atom": 3.0, "centre_eV": -3.26, "lower_mark_eV": -6.7, "upper_mark_eV": -0.4}}, "states_at_the_fermi_level_per_eV_per_atom": 0.48, "mean_states_per_eV_per_atom_in_ranges_from_the_fermi_level": {"−1.5 to 0 eV": 0.52, "−0.3 to 0 eV": 0.54, "0 to 0.3 eV": 0.47, "0 to 1.5 eV": 0.42}, "shares_at_the_fermi_level_percent": {"Ge 4p": 44, "Ba 5d": 19, "Pt 5d": 19, "Pd 4d": 6, "Ge 4s": 4, "the rest": 8}, "states_at_the_fermi_level_per_eV_per_atom_of_its_element": {"Ba 5d": 0.46, "Pd 4d": 0.3, "Pt 5d": 0.3, "Ge 4s": 0.047, "Ge 4p": 0.54}}, "ground_state": {"method": "r²SCAN", "program": "our DFT code", "energy_above_hull_meV_per_atom": 27, "magnetic_order": "none"}, "notes_on_the_results": {"notes": ["Within 1.5 eV of the Fermi level the density of states, per eV and atom and averaged over about 0.1 eV, is highest (0.59) at −0.65 eV. It stays above half of that from −1.83 to +1.43 eV, which reaches beyond those 1.5 eV. Within 1.5 eV of the Fermi level it is lowest (0.26) at the upper end of that range."]}, "run_times": {"this_property": ["Our DFT code, r²SCAN single point with density of states, 2 runs (10 atoms, 256 k-points, 1,575-point k-mesh for the density of states): 37 to 40 s each on 16 vCPUs (AMD EPYC).", "Of these, the runs added for the analysis of the shells (methods run: r²SCAN) used 11 vCPU-minutes.", "Of these, the runs added for the analysis of the Fermi level (methods run: r²SCAN) used 9.9 vCPU-minutes.", "A calculation may also rest on runs that weren't added for it."]}}